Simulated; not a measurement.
{"formula": "ScAlGe2", "space_group": "P4/mmm", "property": "electric field gradients and quadrupole couplings", "method": {"name": "r²SCAN", "program": "dft", "known_error": "In our tests on 74 crystals, 83 quadrupole couplings of various elements lay typically 10% from the measured ones, and within 25% four times in five, though small ones can be far off."}, "notes": ["The gradients are for atoms at rest. Vzz is the tensor's principal value of largest size. A coupling is the size of eQVzz/h, for the isotope's tabulated quadrupole moment Q (Stone, IAEA, INDC(NDS)-0833, 2021)."], "caution": "Some of these results are doubtful; see the notes after them.", "structure": {"cell": {"a": 4.257, "c": 3.871}, "sites": [["Sc", "1a", 0, 0, 0], ["Al", "1c", 0.5, 0.5, 0], ["Ge", "2e", 0, 0.5, 0.5]], "relaxed_in": "r²SCAN", "starting_structure": "a calculated one from the Alexandria database"}, "values": {"sites": {"Sc": {"Vzz_1e21_V_per_m2": null}, "Al": {"Vzz_1e21_V_per_m2": 1.54, "asymmetry": 0.0, "Vzz_axis": "along c", "isotope": "27Al", "quadrupole_coupling_size_MHz": 5.47, "highest_NQR_line_MHz": 1.64}, "Ge": {"Vzz_1e21_V_per_m2": 10.2, "asymmetry": 0.69, "isotope": "73Ge", "quadrupole_coupling_size_MHz": 48.5, "highest_NQR_line_MHz": 7.77}}}, "ground_state": {"method": "r²SCAN", "program": "dft", "energy_above_hull_meV_per_atom": 136, "magnetic_order": "none"}, "notes_on_the_results": {"notes": ["In 10²¹ V/m², Vzz comes out as −0.07 (asymmetry 0.00) at Sc. That isn't given as a value, since it changes much with the k-points.", "By Löwdin's projections, Al's p orbital along the axis of Vzz holds 0.59 electrons, and the two across it 0.71 each on average. These counts move charge from anions to cations, so they compare only between sites with like neighbours, and to about 0.03 electron. In our tests an imbalance of under 0.2 electron followed the gradient poorly.", "At Ge, a coarser mesh of k-points may change the gradient by up to a quarter, or by 0.04 × 10²¹ V/m² where it is small."]}, "run_times": {"this_property": ["r²SCAN single point with electric field gradients (4 atoms, 13,520 k-points): 21 s on 16 vCPUs (Intel Xeon).", "r²SCAN single point with electric field gradients (4 atoms, 5,488 k-points): 16 s on 4 vCPUs (Intel Xeon).", "r²SCAN single point (4 atoms, 2,904 k-points): 11 s on 4 vCPUs (Intel Xeon).", "Together these used 7.4 vCPU-minutes."]}}